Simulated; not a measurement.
{"formula": "SiO2", "space_group": "P6_322", "property": "point defect", "of": {"defect": "Si vacancy"}, "method": {"name": "r²SCAN supercell at one k-point, searched from several starting structures in PBEsol, corrected for its size, and set against HSE06's band edges", "program": "VASP 6.6.1, with our DFT code for the band edges and the permittivity, and pydefect 0.10.1 for the correction"}, "notes": ["The remaining notes are on the crystal's structure and ground state.", "The gap in r²SCAN is typically 20 to 30% too narrow, by our tests."], "caution": "Some of these results are doubtful; see the notes after them.", "values": {"stable_charges": null, "transition_levels": null, "formation_energy_with_fermi_level_at_valence_band_top_eV": null, "formation_energy_with_fermi_level_in_mid_gap_eV": null}, "structure": {"cell": {"a": 5.035, "c": 8.565}, "sites": [["Si", "4f", "1/3", "2/3", 0.063], ["O", "2c", "1/3", "2/3", 0.25], ["O", "6g", 0.4129, 0, 0]], "relaxed_in": "r²SCAN", "starting_structure": "a calculated one from the Materials Project"}, "ground_state": {"method": "r²SCAN", "program": "our DFT code", "energy_above_hull_meV_per_atom": 13, "magnetic_order": "none"}, "notes_on_the_results": {"notes": ["Charges from +2 to −4 were calculated, in a supercell of 48 atoms whose images lie 9.9 Å apart. There, at one mean-value k-point, away from Γ, VASP relaxed eleven defect structures with PBEsol, and then, with r²SCAN, the best at each charge that the defect held. A relaxation stops, often at its first step in the second functional, once it is predicted to gain under 4 meV more in the first or 8 meV in the second, and that gain is counted. One that runs out of steps may have up to 50 meV left. The size correction (after Kumagai and Oba) uses a static permittivity taken as 3.8. In our DFT code's perturbation theory with r²SCAN a polar vibration is too near zero in frequency to fix the permittivity, and that vibration is taken as real and very soft.", "The band edges are HSE06's, by our DFT code, 7.3 eV apart. Aligned by the mean electrostatic potential, HSE06's valence-band top lies 0.88 eV below r²SCAN's, and its conduction-band bottom 0.27 eV above r²SCAN's, whose gap is 6.18 eV with the supercell's settings. Unless it is said below, a deep level stays put while those edges move, so its depth changes by that edge's shift.", "The defect's levels aren't settled, since at a charge of −2 and −4 the whole cell rearranged. Started from the same rearrangement, the perfect supercell gains nothing that matters in PBEsol, so the rearrangement is the defect's own, and reaches too far for this cell.", "These further numbers aren't settled. States at a charge of −2 and −4 aren't counted, since the whole cell rearranged. If they are counted, then by r²SCAN's own states, at −2 and −4, (−2/−4) lies 1.25 eV below the conduction-band bottom. The formation energy in mid-gap is then 10.15 eV, under the conditions of growth that favour the defect most.", "The remaining notes are on the crystal's structure and ground state.", "The crystal lies 13 meV per atom above another structure of this formula, a measured one (COD 9005017) in space group P3_221."], "on_the_method": {"known_error": "This sort of defect wasn't checked systematically, but donors' levels deeper than 0.1 eV were 0.4 eV from measured ones on average, and anion vacancies' 0.6 eV; formation energies were 0.5 eV off for Schottky and Frenkel pairs, nearly all in halides, and a like calculation of neutral oxygen vacancies was 0.8 eV off."}}, "run_times": {"this_property": ["Our DFT code, r²SCAN single point (12 atoms, 75 k-points): 6 s on 4 vCPUs (Intel Xeon).", "Our DFT code, HSE06 single point with band energies (12 atoms, 48 k-points, bands at 2 k-points): 21 s on 16 vCPUs (Intel Xeon).", "Our DFT code, r²SCAN single point with band energies (12 atoms, 144 k-points, bands at 4 k-points): 12 s on 4 vCPUs (Intel Xeon).", "Our DFT code, r²SCAN DFPT Γ-point phonons, permittivity and Born charges with their ground state (12 atoms, 75 k-points, further k-points of its own for the field's response): 22 s on 16 vCPUs (AMD EPYC).", "pydefect, finite-size charge corrections, 11 runs: 1 to 2 s each on 4 vCPUs (AMD EPYC), summing to 20 s.", "Its runs, timed or not, include those on the perfect crystal, and any on an element, but not those behind its hull of competing phases."]}}